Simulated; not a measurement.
{"formula": "Ta2RuB2", "space_group": "P4/mnc", "property": "plasma frequency and Fermi velocity", "method": {"name": "r²SCAN", "program": "The DFT code and BoltzTraP2 26.3.1", "known_error": "In our tests on 28 metals, its plasma frequencies missed the measured ones by 13% in the median and were mostly too high, most of all in the magnets Fe and FeSn, at 1.7 and 2.6 times the measured."}, "notes": ["BoltzTraP2 interpolated the bands from 567 irreducible k-points. The sums over the Fermi surface are at 300 K, without spin–orbit coupling. The plasma frequency is Drude's, unscreened. All electrons are taken to have one mean free path λ, which isn't calculated. Correlations that make electrons heavier are left out."], "values": {"plasma_frequency_eV": 3.16, "rms_fermi_velocity_1e5_m_per_s": 3.27, "resistivity_times_mean_free_path_1e-16_ohm_m2": 17.4, "lowest_plasma_frequency_eV": 3.0, "highest_plasma_frequency_eV": 3.46, "resistivity_times_mean_free_path_along_best_axis_1e-16_ohm_m2": 14.3, "resistivity_times_mean_free_path_along_worst_axis_1e-16_ohm_m2": 19.5}, "structure": {"cell": {"a": 5.879, "c": 6.804}, "sites": [["Ta", "8h", 0.1665, 0.3139, 0], ["Ru", "4e", 0, 0, 0.2777], ["B", "8g", 0.1132, 0.6132, 0.25]], "relaxed_in": "r²SCAN", "starting_structure": "a calculated one from the Open Quantum Materials Database"}, "ground_state": {"method": "r²SCAN", "program": "dft", "energy_above_hull_meV_per_atom": 31, "magnetic_order": "none"}, "notes_on_the_results": {"notes": ["The plasma frequency is 3.00 eV in the ab plane and 3.46 along c, with a root mean square of 3.16. On their own k-mesh, these sums have 0.42 states per eV and atom at the Fermi level.", "The resistivity times λ is 19.5 × 10⁻¹⁶ Ω m² in the ab plane and 14.3 along c, with a harmonic mean of 17.4."]}, "run_times": {"this_property": ["r²SCAN single point with band energies, 7 runs (20 atoms, 192 k-points): from 9 s (bands at 224 k-points) to 44 s (bands at 320 k-points) on 16 vCPUs, summing to 3.3 min.", "BoltzTraP2, band interpolation and Boltzmann transport, 4 runs (20 atoms, 8 bands): from 2 s (45 irreducible k-points) to 5 s (567 irreducible k-points) on 4 vCPUs (AMD EPYC), summing to 13 s.", "Together these used 54 vCPU-minutes."]}}